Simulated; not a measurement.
{"step": "Si–H → bare Si + H on a nearby anion, in a cell of charge +1", "site": "a dangling bond on Si, backed by three Si (a centre of the Pb family)", "place": "0.9 Å into the Si from interface 1, Si(001) under Si₄O₅N₂", "stack": "Si₄O₅N₂ on Si(001)", "series": ["H that leaves one passivated site, to end on a nearby anion (at H119, a dangling bond on Si, backed by three Si (a centre of the Pb family)) in a stack of Si₄O₅N₂ on Si(001), by the charge", "the step X–H → bare X + H on a nearby anion, in a cell of charge +1 (X is the site's own atom), at the dangling bonds in a stack of Si₄O₅N₂ on Si(001)"], "model": "The clean cell has 236 atoms and is 11.5 × 11.5 Å in the plane. It repeats 18 Å of Si and 11 Å of amorphous Si₄O₅N₂, with no vacuum. In the plane the Si has r²SCAN's lattice constant (a = 5.444 Å). The film is one small, fully bonded network of about 2.4 g/cm³, which stands in for the glass. The channel's atoms with one, two and three bonds to O or N number 4, 4 and 1 at interface 1, and 4, 5 and 3 at interface 2. The cell is one of 48 networks that were annealed by switching bonds under a model of springs, with six H atoms on chosen sorts of site. The learned potential PET-MAD relaxed the lowest, and r²SCAN chose among eight for a low energy, a clean gap, a small field in the channel and a usual density. The cell was aged until 47 anneals and pushes with PET-MAD proposed nothing that r²SCAN put 0.01 eV lower. r²SCAN then relaxed its atoms and its period. A real interface has many local structures, and this is only one.", "method": "Plane-wave PAW DFT in our DFT code, with waves that fade out about a cutoff of 510 eV and end at 561, the one k-point (¼, ¼, ¼) and 0.01 eV of Gaussian smearing. A model of springs sketched routes for this step, with its possible partners and the sides from which they meet. A learned potential followed those, and proposed 3 routes. The meta-GGA r²SCAN took a single point at each one's top, and relaxed the ends of each, with all atoms free in a fixed lattice. It ran a climbing-image nudged elastic band of five inner images on 2 of them, and the one with about the lowest top is given, with a preference for the named bonds and for low ends. The values in the screened hybrid HSE06 and the double range-separated hybrid HISS are single points on r²SCAN's structures. A charge's periodic images are removed by this study's own solution of Komsa and Pasquarello's model for layered dielectrics. A band edge is the bulk's in the same functional, lined up by the potential in its layer. Every functional's start, top and end were solved with a search for lower electronic states. This is one step at one site of one model, and another mechanism can be lower. The energies have no vibrations, tunnelling or temperature.", "known_errors": "Against 10 measured activation energies of H₂'s reaction with dangling bonds and of the H's loss, with zero-point terms, HSE06 was 0.35 eV off on average (16% of their size). That missed our marks, but beat predicting no change between like cases. The others' mean misses were: HISS 0.36 eV (17%), r²SCAN 0.39 eV (18%). At the Si and Ge of a channel, its barriers counted from H₂ in the gas were on average 0.33 eV too low (21%), and its energies to free an H atom 0.48 eV too high (18%). Some of the measured barriers count from H₂ dissolved in the oxide, which could move that first error by 0.1 eV (6%) either way. Those are all in Si, SiGe, SiC or SiO₂, and no other material's, passivant's or step's energy was checked. In 162 cases drawn at random, a wider search from another seed found a top over 0.1 eV lower in r²SCAN for 11, by up to 1.05 eV (65% of its barrier). In 124 cases, VASP's r²SCAN barrier on the same structures differed by 0.01 eV on average (0.9%).", "notes": ["The hybrids' values are single points on r²SCAN's path.", "In HSE06, HISS and r²SCAN the start has a hole in the stack's own bands, or on atoms further from the site. Its energy then may depend on this thin cell, so no barrier or reaction energy uses it.", "In HSE06, HISS and r²SCAN the top has a hole in the stack's own bands, or on atoms further from the site. Its energy then may depend on this thin cell, so no barrier or reaction energy uses it."], "conventions": "The reaction energy is the end's less the start's. Each is this route's own local minimum, with the reactants or the products side by side, and their lowest form can lie well under it. Atoms keep their numbers in the clean stack, but for added ones and the site's own H, which follow those, and z runs across the layers. Each near atom is given in one periodic image, so a bond may cross the cell's edge. An IAO charge is an atom's charge in our DFT code's intrinsic atomic orbitals. This thin cell's gap is wider than the bulk's, so it can hold a carrier on atoms that it would leave in a thick layer.", "bonds_in_r²SCAN": {"broken": ["Si112–H237"], "formed": ["N134–H237"]}, "eV over the neutral passivated site alone and a hole at the valence edge of Si": {"end": {"HSE06": 1.25, "HISS": 1.11, "r²SCAN": 1.53}}, "paths": {"r²SCAN": {"distance_along_it_angstrom": [0.0, 0.06, 0.79, 1.26, 1.66, 2.08, 2.56], "uncorrected_energy_eV": [0.0, 0.0, 0.36, 1.22, 1.94, 1.31, 1.16], "lengths_angstrom": {"Si112–H237": [1.5, 1.5, 1.5, 1.58, 1.87, 2.37, 2.78], "N134–H237": [3.0, 3.02, 2.35, 1.84, 1.35, 1.04, 1.03]}}}, "hydrogen's_vibrations_in_r²SCAN": {"moving_atoms_with_all_others_held": ["H237"], "harmonic_modes_per_cm": {"start": [597, 688, 2099], "top": ["1518i", 1047, 1270], "end": [1037, 1133, 3190]}, "zero_point_energy_to_add_eV": {"barrier": {"H": -0.066, "D": -0.047}, "reverse_barrier": {"H": -0.189, "D": -0.133}, "reaction_energy": {"H": 0.122, "D": 0.087}}}, "electrons_in_HSE06": {"gap of Si, eV": 1.13, "start": {"iao_charges": {"H237": -0.1, "Si112": -0.01, "N134": -1.1}, "hirshfeld_spins": {"Si10": 0.02, "Si12": 0.02, "Si30": 0.02, "Si4": 0.02}}, "top": {"iao_charges": {"H237": 0.19, "Si112": -0.3, "N134": -1.0}, "hirshfeld_spins": {"Si112": 0.06, "N134": 0.02, "Si30": 0.01, "Si10": 0.01}}, "end": {"iao_charges": {"H237": 0.33, "Si112": -0.13, "N134": -0.93}, "hirshfeld_spins": {"Si112": 0.54}, "localised orbitals over the valence edge of Si": [{"eV": 0.66, "spin": "down", "filling": 0.0, "largest_shares": {"Si112": 0.41, "H237": 0.06}}]}}, "ends_in_r²SCAN": {"start": [{"atom": "H237", "bonds_angstrom": {"Si112": 1.499}}, {"atom": "Si112", "bonds_angstrom": {"H237": 1.499, "Si103": 2.32, "Si104": 2.344, "Si118": 2.352}, "bond_angles_degrees": [95.5, 97.4, 99.6, 114.3, 117.9, 122.7]}, {"atom": "N134", "bonds_angstrom": {"Si157": 1.737, "Si180": 1.784, "Si118": 1.831}, "bond_angles_degrees": [111.8, 122.1, 124.6]}], "end": [{"atom": "H237", "bonds_angstrom": {"N134": 1.03}}, {"atom": "Si112", "bonds_angstrom": {"Si103": 2.289, "Si118": 2.297, "Si104": 2.306}, "bond_angles_degrees": [116.7, 120.2, 123.0]}, {"atom": "N134", "bonds_angstrom": {"H237": 1.03, "Si157": 1.82, "Si180": 1.916, "Si118": 2.088}, "bond_angles_degrees": [91.0, 94.9, 99.0, 109.8, 121.1, 126.7]}]}, "near_atoms_in_r²SCAN_angstrom": {"start": {"H237": [0.51, 0.13, -1.3], "N134": [-0.17, -0.06, 1.61], "Si112": [0.53, -1.37, -1.31], "Si118": [0.63, -1.6, 1.03], "Si180": [0.71, 1.49, 1.7], "O222": [0.77, 2.16, 0.21], "Si157": [-1.9, -0.22, 1.7], "O213": [-2.52, -0.43, 0.19], "Si109": [0.49, 2.83, -1.27], "N139": [2.35, -1.65, 1.28], "N132": [2.27, 0.98, 2.24], "Si103": [-1.4, -1.78, -2.53], "Si100": [-1.48, 2.07, -2.51], "O185": [-2.16, -1.55, 2.57], "Si117": [-3.08, -1.59, -0.86], "N129": [-0.03, -3.11, 1.72], "O202": [-2.62, 0.96, 2.55], "O191": [0.11, 2.75, 2.63], "Si104": [2.52, -1.64, -2.52], "Si93": [-1.4, 0.16, -3.9], "Si105": [2.4, 2.26, -2.59], "H148": [1.69, -1.02, 3.75], "Si171": [-1.32, -2.9, 2.85]}, "top, those over 0.1 Å from the start": {"H237": [0.0, 0.0, 0.0], "N134": [-0.19, 0.02, 1.33], "Si112": [0.49, -1.24, -1.31], "Si118": [0.67, -1.77, 0.92], "O222": [0.85, 2.26, 0.21], "O185": [-2.03, -1.52, 2.54]}, "end, those over 0.1 Å from the start": {"H237": [-0.34, 0.26, 0.28], "N134": [-0.25, 0.06, 1.29], "Si112": [0.55, -1.76, -1.41], "Si118": [0.68, -1.77, 0.89], "Si180": [0.78, 1.63, 1.67], "O222": [0.84, 2.23, 0.18], "Si157": [-2.01, -0.21, 1.68], "O185": [-2.01, -1.5, 2.61]}}, "other_routes_in_r²SCAN": ["Its top lies 0.00 eV over the given one's."], "run_times": ["r²SCAN relaxation in our DFT code (236 atoms): 60 s on 16 vCPUs (AMD EPYC).", "r²SCAN single point with a search for lower states in our DFT code, 4 runs (236 atoms): 93 to 211 s each on 16 vCPUs (AMD EPYC, Intel Xeon 6975P-C).", "sketches of the reaction's routes from a model of springs: 3 s on 2 vCPUs (AMD EPYC).", "searches for saddles and their ends with a learned potential, and not DFT (236 atoms): 18 s on one shared H100.", "r²SCAN single point in our DFT code, 3 runs (236 atoms): 72 to 118 s each on 16 vCPUs (AMD EPYC, Intel Xeon).", "r²SCAN relaxation of a reaction's end in our DFT code, 6 runs (236 atoms): 107 to 533 s each on 16 vCPUs (AMD EPYC, Intel Xeon).", "r²SCAN elastic band in our DFT code, 2 runs (236 atoms): 1,938 to 3,302 s each on 16 vCPUs (AMD EPYC, AMD EPYC 9755).", "HSE06 single point with a search for lower states in our DFT code, 3 runs (236 atoms): 442 to 1,084 s each on 32 vCPUs (AMD EPYC, Intel Xeon).", "HSE06 single point with a search for lower states in our DFT code (236 atoms): 26 s on one H200.", "HISS single point with a search for lower states in our DFT code, 3 runs (236 atoms): 640 to 791 s each on 32 vCPUs (AMD EPYC).", "HISS single point with a search for lower states in our DFT code (236 atoms): 46 s on one H200.", "r²SCAN displacements of hydrogen in our DFT code, 3 runs (236 atoms): 560 to 1,042 s each on 16 vCPUs (Intel Xeon)."]}